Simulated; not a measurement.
{"what": "Modifying a surface, as before an etch: O replaced by 2 Br, on bare rutile GeO₂(110)", "coverage": "4 exchanges in the cell, which is 3.7 per nm², or 2/3 for each (1×1) cell of the unreconstructed face", "series": "The coverage changes, through 1, 2, 3, 4 and 6 in the cell.", "method": "Plane-wave PAW DFT in our DFT code, with a smooth cutoff centred on 570 eV, a Γ-centred 2×2 mesh, a dipole correction, and Gaussian smearing of 0.02 eV, extrapolated to zero. Slabs and gases were relaxed in r²SCAN+rVV10. RPBE, rev-vdW-DF2 and HSE06 are single points on the r²SCAN+rVV10 structures and lattice, and of those only rev-vdW-DF2 has dispersion. The cell keeps the untreated lattice, so a modified layer can be strained. Energies have no zero-point, thermal or spin–orbit terms, and none is a barrier. Each slab's energy had a search for lower electronic states, spin-polarised ones included (a lighter one in HSE06). Each gas is the lowest of a few shapes, in each functional's own lowest spin, which needn't be the measured ground state.", "starting_surface": "Ge₄₈O₉₆, over 107.1 Å². The slab was cut from the bulk crystal, with 4 trilayers, of which the lowest 2 are held. Its back is bare and relaxed. Binding on this face changes with the number of layers. On the bare slab, split water is bound about 0.1 eV (7%) more weakly than with five or six.", "search": "Basin hopping with short anneals, on the learned potentials PET-MAD-XS and PET-MAD-S (1.6), which have no spin, tried 9,597 structures, with the added atoms on the surface, in its bonds and beneath it. From the lowest, 200 more were tried on another learned potential. The lowest structures at a lower coverage (repeated at other sites), at a neighbouring coverage (after a further search) and with other added elements were also tried here, first on a learned potential. The surface's own atoms could move, but none was added or lost beyond the exchange, which fixes only the net composition. A structure didn't count if a molecule had come off, if two like added atoms had bonded, if one lay among the held atoms, or if it stood over 6 Å above the starting top. DFT calculated 22 of them and relaxed 14, with PET-MAD-S choosing the optimiser's steps. The lowest in this cell needn't be the real surface's form, nor one that it can reach.", "known_errors": "This surface's values haven't been checked against measurements. On elemental metals, r²SCAN+rVV10 overbound 14 measured adatoms by a mean 12% of their bonds (0.41 eV), and RPBE erred by 5%. Against nine measured enthalpies of reactions among main-group gases, the bare electronic energies were off by a mean 2% (0.16 eV) in r²SCAN+rVV10, 8% in RPBE, 5% in rev-vdW-DF2 and 2% in HSE06. Against four of tungsten's fluorides, which also lack spin–orbit coupling, r²SCAN+rVV10 overbound by a mean 7% (0.9 eV). Removal energies haven't been checked against measurements, and aren't etch rates. They can jump by several eV between coverages, with how well the hole heals. Of about 1,600 whose remaining atoms another calculation also reached, a fifth were over 10% lower with the rest in its lowest known form. RPBE's removal energies can be far below the others'. In one test each on Si, TiN and HfO₂, relaxing the slabs in RPBE at its own volume raised them by 1, 5 and 19% (up to 0.65 eV), which closed under a fifth of that difference. A second search, twice as hard and from another seed, ended over 0.05 eV a cell above or below the first in 3 of 78 plain overlayers, and in 33 of 76 rebuilt layers. Those 33 differed by a median 3% of the mean reaction energy (0.04 eV), and four by over 10%. On the same structures and one k-point, VASP differed from our DFT code by a mean 0.7% in both 173 reaction energies (0.01 eV) and 100 removal energies (0.03 eV). Lower structures can still have been missed. A rebuilt layer's shift of levels depends on the structure that its search ended in, which all the methods share. In 76 such layers a second search moved it by a mean 22% (0.24 eV) in r²SCAN+rVV10, and by up to 2 eV, with a change of sign. It moved 78 plain overlayers' shifts by a mean 4%, and seven of those by 0.05 to 0.5 eV.", "lowest_structure_in_r²SCAN+rVV10": "Back bonds broken in the cell, besides those of the atoms that were exchanged: 5. Added atoms that lie beneath a neighbour: 0. Atoms other than H, N, O, S and halogens that lie over 1.2 Å from the starting places that they best match: 1 Ge (up to 6.5 Å; 1 lifted by over 1.5 Å, and at most 3.0). New bonds among the surface's own atoms: 1 Ge–O. A structure with no broken back bond, and no added atom beneath a neighbour, is within 0.01 eV for each added atom, which is too near to rank.", "reaction_energies_eV (negative is downhill)": [{"reaction": "O(surface) + 2 HBr(g) → 2 Br(surface) + H₂O(g)", "mean_from_the_starting_surface": {"r²SCAN+rVV10": -0.66, "RPBE": -0.15, "rev-vdW-DF2": -0.64, "HSE06": -0.4}, "methods_on_its_sign": "they agree", "mean_from_3_to_4_in_the_cell": {"r²SCAN+rVV10": 0.66, "RPBE": -0.22, "rev-vdW-DF2": 0.26, "HSE06": 0.43}}, {"reaction": "O(surface) + Br₂(g) → 2 Br(surface) + 1/2 O₂(g)", "mean_from_the_starting_surface": {"r²SCAN+rVV10": 0.78, "RPBE": 1.26, "rev-vdW-DF2": 0.9, "HSE06": 1.13}, "methods_on_its_sign": "they agree"}], "taking_off_an_atom": {"about": "The energy to take one atom of the surface into the gas, alone or with ligands from within 5 Å. PET-MAD-S ranked up to 12 unlike atoms that have enough within that reach, mostly with only their own and the nearest others, and DFT relaxed what the easiest of those left behind. That had no further search, so each value is an upper bound on its reaction's energy in this cell. A lone atom was taken from a modified site. Bonds and moves are net changes, since a like atom can drop into the hole. Only these products were tried.", "from_this_surface": [{"leaves_as": "GeBr₄(g)", "its_unpaired_electrons_in_r²SCAN+rVV10": 0, "energy_eV": {"r²SCAN+rVV10": 1.07, "RPBE": -1.06, "rev-vdW-DF2": 0.74, "HSE06": -0.06}, "methods_on_the_sign": "they disagree, though the two with dispersion agree", "bonds_cut": {"Ge–O": 1, "Ge–Br": 1}, "net_bonds_gained_by_the_rest": {"Ge–O": 1}, "its_ligands": "It had 3 of its 4 ligands, and took 1 from other atoms.", "atoms_tried": 6, "largest_move_of_the_rest_Å": 0.75}]}, "the_modified_layer": {"about": "All in r²SCAN+rVV10, as means over each group. For the surface's own atoms, two numbers are the values before and after the modification. Bonds are judged by distance. A back bond joins two of the starting surface's atoms, other than H and terminal groups, and counts as broken once it's 25% longer or another atom has gone into it. ICOHP (more negative for a stronger covalent bond, and not a bond energy) and the bond order ICOBI come from our DFT code's own, still provisional projection, and compare only between bonds of the same elements. Bader's charges are left out where their basins are in doubt. Löwdin's depend on the projection, and show only trends.", "added_atoms": [{"atoms": "8 Br, bonded to 1 Ge", "height_over_those_Å": 1.71, "Bader_charge_e": -0.41, "Löwdin_charge_e": -0.14, "Br–Ge": {"length_Å": 2.318, "range_Å": [2.28, 2.36], "ICOHP_eV": -5.96, "ICOBI": 0.86}}], "lowest_and_highest_added_atom_over_the_starting_top_Å": [0.75, 3.59], "mean_distance_to_the_nearest_like_added_atom_Å": {"Br": 3.64}, "the_surface's_atoms": [{"atoms": "5 Ge, bonded to 1 Br of the added atoms", "rise_Å": -0.04, "Bader_charge_e": [2.54, 2.34], "change_of_Löwdin_charge_e": -0.21, "back_bonds_an_atom": {"before": 5.6, "kept": 4.4, "broken": 0.2, "lost_in_the_exchange": 1.0}, "kept_back_bonds": {"to": "O", "length_Å": [1.917, 1.894], "ICOHP_eV": [-5.35, -5.64], "ICOBI": [0.511, 0.541]}}, {"atoms": "1 lifted Ge, bonded to 3 Br of the added atoms", "rise_Å": 3.0, "Bader_charge_e": [2.56, 1.83], "change_of_Löwdin_charge_e": -0.56, "back_bonds_an_atom": {"before": 6.0, "kept": 0.0, "broken": 4.0, "lost_in_the_exchange": 2.0, "new": {"O": 1.0}}}], "broken_back_bonds_in_the_cell": 5}, "levels_eV": {"about": "The edges are the highest filled and lowest empty levels on the mesh, from the vacuum over the top face. The whole slab's are often states of its untreated back, so the upper half's take only levels with a third or more of their weight above about the starting slab's middle, and can jump by 1 eV or more as a level crosses that share. They are a thin slab's, which may be surface states, and aren't the bulk's ionisation energy or electron affinity.", "edges": {"r²SCAN+rVV10": {"before": {"whole_slab": [-8.27, -5.98], "upper_half": [-8.28, -5.98]}, "after": {"whole_slab": [-7.2, -5.89], "upper_half": [-7.2, -5.32]}}, "HSE06": {"before": {"whole_slab": [-9.12, -5.65], "upper_half": [-9.13, -5.65]}, "after": {"whole_slab": [-7.73, -5.55], "upper_half": [-7.73, -4.97]}}}, "rise_of_the_vacuum_level_over_the_held_atoms'_potential": {"r²SCAN+rVV10": 0.02, "RPBE": 0.08, "rev-vdW-DF2": -0.07, "HSE06": 0.0}}, "other_structures": {"others_that_r²SCAN+rVV10_relaxed_to_within_0.01_to_0.2_eV_a_cell": 2, "some_with_other_sites_or_bonds (which needn't be the next lowest)": [{"r²SCAN+rVV10_energy_above_this_one_eV_a_cell": 0.05, "added_atoms": "4 Br bonded to 1 Ge; 4 Br bonded to 2 Ge. Broken bonds of the surface's own: 0."}, {"r²SCAN+rVV10_energy_above_this_one_eV_a_cell": 0.32, "added_atoms": "7 Br bonded to 1 Ge; 1 Br bonded to 1 Ge, with at least one of those over 0.6 Å above it. Broken bonds of the surface's own: 21. New ones: 5."}]}, "structure": {"about": "Relaxed in r²SCAN+rVV10, in Cartesian Å, and without its 102 deepest atoms.", "cell": [[10.619, 0.0, 0.0], [3.333, 10.083, 0.0], [0.0, 0.0, 31.0]], "added": ["Br 9.23 6.62 17.52", "Br 10.50 9.83 16.31", "Br 12.67 6.86 16.27", "Br 7.21 9.25 15.10", "Br 11.04 3.94 15.10", "Br 4.04 2.92 14.85", "Br 7.19 5.20 14.71", "Br 0.28 0.20 14.68"], "others": ["Ge 10.50 7.56 15.86", "O 9.70 7.01 14.36", "O 11.69 8.45 13.85", "O 4.60 5.87 12.93", "O 7.01 2.52 12.93", "Ge 10.48 7.58 12.85", "Ge 7.48 9.26 12.76", "Ge 11.14 4.19 12.76", "O 9.38 9.17 12.73", "O 11.65 6.02 12.73", "O 6.96 7.42 12.65", "O 9.23 4.28 12.65", "O 3.28 7.78 12.65", "O 8.42 0.67 12.65", "O 2.42 4.11 12.64", "O 4.66 1.01 12.64", "Ge 7.94 5.74 12.62", "Ge 3.72 2.69 12.60", "Ge 12.69 9.17 12.60", "O 5.55 9.36 12.59", "O 10.62 2.34 12.59", "Ge 1.11 0.80 12.57", "Ge 2.86 5.90 12.48", "Ge 6.50 0.87 12.48", "Ge 5.14 7.52 12.45", "Ge 8.75 2.52 12.45", "O 2.37 1.71 11.68", "O 9.28 6.71 11.68", "O 13.91 10.05 11.47", "O 4.72 3.41 11.42", "O 6.94 5.01 11.41", "O 11.57 8.37 11.40", "O 11.12 4.21 10.75", "O 7.49 9.24 10.75", "O 2.85 5.90 10.66", "O 6.50 0.85 10.66", "O 5.14 7.53 10.65", "O 8.77 2.52 10.65"]}, "run_times": ["r²SCAN+rVV10 relaxation of the starting surface in our DFT code, with other functionals' single points (144 atoms): 1,311 s on 16 vCPUs (Intel Xeon).", "r²SCAN+rVV10 relaxations of a gas in our DFT code, with other functionals' single points, 5 runs (2 to 5 atoms): 87 to 800 s each on 8 vCPUs (AMD EPYC).", "relaxations with the treatment undone, on the learned potential PET-MAD-S (1.6): 123 s on 16 vCPUs (Intel Xeon 6975P-C).", "HSE06 single points in our DFT code, from r²SCAN+rVV10's states, 2 runs (144 to 148 atoms): 51 to 83 s each on one H100.", "basin hopping on the learned potentials PET-MAD-XS and PET-MAD-S (1.6), 3 runs (148 atoms): 3,520 to 4,748 s each on 16 vCPUs (AMD EPYC, Intel Xeon).", "random changes to structures, with no calculation: 15 s on 4 vCPUs (AMD EPYC).", "relaxations with a learned potential, and not DFT, 4 runs (148 atoms): 2 to 15 s each on one shared H100.", "r²SCAN+rVV10 relaxations of a coverage's candidates in our DFT code, with other functionals' single points, 2 runs (148 atoms): 2,535 to 4,947 s each on 16 vCPUs (AMD EPYC 9755, Intel Xeon Platinum 8488C).", "r²SCAN+rVV10 relaxations of the surfaces that products leave behind, in our DFT code, with other functionals' single points (143 atoms): 1,504 s on 16 vCPUs (Intel Xeon 6975P-C)."]}